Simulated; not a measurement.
{"formula": "In4Te3Se", "space_group": "P2/c", "property": "electric field gradients and quadrupole couplings", "method": {"name": "r²SCAN+rVV10", "program": "dft", "known_error": "In our tests on 74 crystals, 83 quadrupole couplings of various elements lay typically 10% from the measured ones, and within 25% four times in five, though small ones can be far off."}, "notes": ["The gradients are for atoms at rest. Vzz is the tensor's principal value of largest size. A coupling is the size of eQVzz/h, for the isotope's tabulated quadrupole moment Q (Stone, IAEA, INDC(NDS)-0833, 2021). A site's number counts its element's sites in the structure's order.", "Spin–orbit coupling is left out, which can move the gradients at and beside In and Te. In our tests it moved some heavy elements' by next to nothing, and Bi's in Bi₂Se₃ by over half."], "caution": "Some of these results are doubtful; see the notes after them.", "values": {"sites": {"In1": {"Vzz_1e21_V_per_m2": 3.29, "asymmetry": 0.13, "Vzz_axis": "along its bonds to Se and Te", "isotope": "115In", "quadrupole_coupling_size_MHz": 61.5, "highest_NQR_line_MHz": 10.2}, "In2": {"Vzz_1e21_V_per_m2": -3.42, "asymmetry": 0.24, "Vzz_axis": "towards a neighbouring Te", "isotope": "115In", "quadrupole_coupling_size_MHz": 63.8, "highest_NQR_line_MHz": 10.6}, "Te1": {"Vzz_1e21_V_per_m2": 7.41, "asymmetry": 0.23}, "Te2": {"Vzz_1e21_V_per_m2": -9.01, "asymmetry": 0.63}, "Te3": {"Vzz_1e21_V_per_m2": -5.37, "asymmetry": 0.84}, "Se": {"Vzz_1e21_V_per_m2": null}}}, "structure": {"cell": {"a": 7.467, "b": 8.645, "c": 7.48, "beta": 109.75}, "sites": [["In", "4g", 0.2539, 0.1325, 0.0078], ["In", "4g", 0.2627, 0.3811, 0.497], ["Te", "2e", 0, 0.1256, 0.25], ["Te", "2e", 0, 0.6235, 0.25], ["Te", "2f", 0.5, 0.8735, 0.25], ["Se", "2f", 0.5, 0.3775, 0.25]], "relaxed_in": "r²SCAN+rVV10", "starting_structure": "a calculated one from the Alexandria database"}, "ground_state": {"method": "r²SCAN+rVV10", "program": "dft", "energy_above_hull_meV_per_atom": 68, "magnetic_order": "none"}, "notes_on_the_results": {"notes": ["In 10²¹ V/m², Vzz comes out as −1.76 (asymmetry 0.92) at Se. That isn't given as a value, since it changes much with the k-points.", "By Löwdin's projections, In1's p orbital along the axis of Vzz holds 0.49 electrons, and the two across it 0.53 each on average; In2's p orbital along the axis of Vzz holds 0.53 electrons, and the two across it 0.49 each on average. These counts move charge from anions to cations, so they compare only between sites with like neighbours, and to about 0.03 electron. In our tests an imbalance of under 0.2 electron followed the gradient poorly.", "At Te1, Te2 and Te3, a coarser mesh of k-points may change the gradient by up to a quarter, or by 0.04 × 10²¹ V/m² where it is small.", "Where the asymmetry is near 1, Vzz's sign and axis say little."]}, "run_times": {"this_property": ["r²SCAN+rVV10 single point with electric field gradients, 2 runs (16 atoms): 23 s (192 k-points) and 36 s (432 k-points) on 16 vCPUs (AMD EPYC).", "r²SCAN+rVV10 single point (16 atoms, 192 k-points): 34 s on 16 vCPUs (AMD EPYC).", "Together these used 25 vCPU-minutes."]}}